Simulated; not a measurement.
{"formula": "Co21Ga2B6", "space_group": "Fm-3m", "property": "barrier to an atom's migration", "of": {"atom": "Co", "mechanism": "vacancy", "path": "the easiest"}, "method": {"name": "r²SCAN in a supercell, on paths from nudged elastic bands in the learned potential PET-OMat", "program": "The DFT code, with UPET 0.3.1 and ASE 3.30 for the paths", "known_error": ""}, "notes": ["The barrier is the least energy, above the lowest form of one isolated vacancy, at which the hops that were found join into an endless path. The energy to make the vacancy, its binding to other defects, and zero-point motion are left out.", "The supercell has 116 atoms and repeats every 10.4 Å, with the crystal's lattice held. The vacancy is neutral, since the crystal is a metal.", "The potential's own figures and the size corrections come from structures that the learned potential PET-OMat relaxed and DFT didn't. The potential was trained on PBE.", "Only hops between Co's own sites were tried, though in an alloy a path through another element's may be lower.", "Each energy has its own size correction, for the strain between the defect and its periodic copies, which the potential finds in a cell of 232 atoms.", "The limiting hop is that of DFT's path, and needn't be the one that sets the potential's own barrier.", "For such a defect a potential can be much farther from DFT than for a simple ion in a salt. PET-OMat takes no spins as input, and learned mostly from parallel ones.", "An element's sites are numbered in the order in which the structure lists them.", "The search follows a limited number of forms and hops, and can miss a lower path.", "Fixed settings of the search for hops, unless a run says otherwise: BFGS relaxes the defect's forms to 0.015 eV/Å or for 150 steps, whichever comes first. Each hop is first relaxed halfway along, in up to 5 of the roomiest ways past the atoms in between. Only hops that may bear on a barrier, and a few more, get a band, by one of those ways. Another way gets one only if its middle lies below that band's top, so a lower way can be missed. A band starts with 5 to 9 images between its ends, and has springs of 1 eV/Å² and the improved tangent. FIRE moves it to 0.3 eV/Å or for 25 steps, and then, with its top image climbing and looser limits for the others, to 0.04 eV/Å or for 80 steps. A band that passes a resting place is split there. A top image that hasn't settled is then moved on its own, by BFGS. A hop is given up if its ends relax to other places, if over 0.12 eV/Å is left on its top image, or if an atom jumps over 2.2 Å between images. In a larger cell BFGS relaxes each form and saddle to 0.01 eV/Å or for 110 steps, with a saddle kept from moving along its unstable mode, or along its band if none is found. It counts as lost there if its fastest atom's distance to one of its 4 nearest neighbours changes by over 0.3 Å. Any band still running 120 minutes into the search is stopped, and so is any relaxation at 180 minutes.", "Fixed settings of the denser bands in PET-OMat: up to 12 hops that still have no saddle, and may decide the easiest path or the barrier that was asked for, get such bands from two starts, and keep the lower. Those have 7 to 35 images between their ends, whatever number the run has set, and springs of 5 eV/Å². FIRE moves them whole for up to 250 steps, and only then do their top images climb, by BFGS. They are given up 220 minutes into the search, and in this potential the search's other two limits on time are 180 minutes longer than usual.", "Fixed settings of DFT's correction of a hop: it takes up to 10 quasi-Newton steps, which start from the potential's force constants and move no atom over 0.2 Å. They end once the next is predicted to change the energy by under 0.02 eV, or 0.06 after the last that is allowed, and that change is added. A saddle whose first forces reach 0.15 eV/Å (rms) is also tested by a step off it, if any step is left.", "The remaining notes are on the crystal's structure and ground state.", "r²SCAN puts the magnetic metals Cr, Fe and Co too low in energy beside many of their compounds, so one that has been made can seem unstable, most of all where that element is among its competing phases.", "r²SCAN can give a metal moments that are too large, or that the real one lacks, and can choose the wrong order."], "structure": {"cell": {"a": 10.395}, "sites": [["Co", "4a", 0, 0, 0], ["Co", "32f", 0.3818, 0.3818, 0.3818], ["Co", "48h", 0, 0.1703, 0.1703], ["Ga", "8c", 0.25, 0.25, 0.25], ["B", "24e", 0.2779, 0, 0]], "relaxed_in": "r²SCAN", "starting_structure": "a calculated one from the Materials Project"}, "values": {"barrier_eV": 1.59, "path_crosses_the_crystal": "in all three directions", "hops_calculated_in_DFT": [{"between": "Co3 and Co3", "length_Å": 2.34, "direction": "along ⟨110⟩", "saddle_above_the_lowest_form_eV": 1.55}, {"between": "Co1 and Co3", "length_Å": 2.5, "direction": "along ⟨110⟩", "saddle_above_the_lowest_form_eV": 1.59}], "neighbours_of_the_moving_atom": {"at_the_limiting_saddle": "2 B at 2.18 Å and 4 Co at 2.28 Å", "nearest_other_atom_there": "Co at 2.73 Å", "nearest_B_there_had_they_not_moved": "2.19 Å", "nearest_B_when_it_is_on_its_lattice_site": "2 at 2.09 Å"}, "size_correction_in_the_barrier_eV": -0.02, "by_the_learned_potential_alone": {"barrier_eV": 1.9, "energies_along_the_limiting_hop_without_size_correction_eV": [0.0, 0.42, 1.21, 1.62, 1.38, 0.95, 0.76], "limiting_hop_bows_by_Å": 0.0}}, "ground_state": {"method": "r²SCAN", "program": "dft", "energy_above_hull_meV_per_atom": 33, "magnetic_order": "ferromagnetic"}, "notes_on_the_results": {"notes": ["As the potential relaxes it, without DFT, the vacancy is lowest at Co1. It is 0.34 eV higher at Co2 and 0.76 eV higher at Co3.", "The supercell's net moment is 104.3 μB with the vacancy at rest, and 104.2 at the saddle, where the moving Co has 2.0. Each was started from one pattern of spins, and other states of the spins or orbitals, which weren't searched, could shift the barrier.", "On the potential's vacancy and saddle, r²SCAN found forces of 0.12 eV/Å (rms). Relaxing them in r²SCAN moved atoms by up to 0.05 Å. That took 1 step for the vacancy and 1 step for the saddle.", "Of 7 candidate hops, the potential has a finished band for 6. With no correction for the cell's size, it has the limiting hop's top at 1.62 eV. The lowest hops that this calculation left to the potential are one from Co2 to Co2, of 2.46 Å along ⟨100⟩, with its top at 1.01 eV; one from Co3 to Co3, of 2.50 Å along ⟨110⟩, at 1.89 eV; one from Co2 to Co2, of 3.48 Å along ⟨110⟩, at 2.21 eV. Those with no finished band include one from Co3 to Co3, of 3.54 Å along ⟨100⟩, whose roughly relaxed middle lies at 4.01 eV.", "In the supercell the potential has 1.91 eV for the saddle that limits its own easiest path, and on the same structures, with no atom moved, a second potential, MACE-MPA-0, has 1.98 eV."]}, "run_times": {"this_property": ["The learned potential PET-OMat, relaxations and nudged elastic bands for a vacancy's hops, then single points of the smaller cell in MACE-MPA-0 (115 atoms, at least 6 paths, minima and saddles relaxed again with 231 atoms): 4.5 min on 16 vCPUs (AMD EPYC).", "The learned potential PET-OMat, finite-difference Hessian to precondition DFT's steps, 3 runs (115 atoms): 2.1 to 2.2 min each on 4 vCPUs (AMD EPYC), summing to 6.4 min.", "r²SCAN single point, 6 runs (115 atoms, 54 k-points, spin-polarised): 1.9 to 13 min each on 16 vCPUs (AMD EPYC), summing to 35 min.", "Together these used 11 vCPU-hours."]}}